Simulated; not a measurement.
{"material": "Fddd TiGe₂(010) on R-3m Sb(0001)", "family": "joints between two conductors", "design": {"substrate": "Sb", "film": "TiGe2", "fit": 1}, "method": "One abrupt interface between two stoichiometric slabs in vacuum, at 0 K, with the film strained to the substrate. Indices are on the axes of each space group's standard setting. Each crystal was relaxed beforehand in r²SCAN+rVV10 in VASP. The learned potential PET-MAD ranked its faces and endings, and with D3 chose the arrangement, and but for magnetic metals and some other magnets set the film's thinning and inner displacements and each slab's far face, which DFT holds as they are. r²SCAN+rVV10 in our DFT code (PAW, 480 eV, dipole correction) relaxed up to 6 Å on each side of the interface, and the same atoms of each slab alone, for up to three pairs of endings. The values are those of the pair with the highest work of separation less the cost of its two cuts, which is the potential's less what the bare slabs gain in DFT.", "check_against_measurements": {"summary": "The works were compared with published values for 30 pairs. The 6 pairs of solid elements, whose values rest on estimated surface energies, were 0.27 J/m² off (root mean square), but the 24 of a metal on a carbide, nitride or boride, mostly measured as liquid drops and then raised by 28% (the median by which the solid metals' calculated surface energies exceed their liquids' measured surface tensions), were 1.3 J/m² too high on average, and their differences hardly beat predicting none (1.15 against 1.26 J/m²). The work functions of 41 faces, nearly all of elements, were 0.31 eV off, and 0.11 eV too low on average. Works between other compounds, and the distance, are unchecked. About a fifth of the library was added after this comparison: most of its magnets, ordered alloys and semimetals, every crystal of over 24 atoms, and those with Pr, Nd or a noble gas.", "properties": {"work of separation": {"bar": "missed, with an error in a change of 1.18 J/m², against a bar of 0.45 and 1.44 for predicting no change", "least_change_taken_as_resolved": "1.45 J/m²"}, "contact potential": {"bar": "missed, with an error in a change of 0.41 eV, against a bar of 0.30 and 0.82 for predicting no change", "least_change_taken_as_resolved": "0.45 eV"}}}, "warnings": ["Nothing tests how far the two crystals would react in time, or whether this interface could be grown. Other faces, endings or oxygen contents can give very different values."], "caution": "Some of these results are doubtful; see the notes after them.", "substrate": {"formula": "Sb", "space_group": "R-3m", "lattice_lengths_A": [4.33, 4.33, 11.337], "face": "(0001)", "cells_in_the_ending": 1, "outer_planes_before_relaxing": "Sb, Sb at 1.5 Å", "bare_work_function_eV": 4.26}, "film": {"formula": "TiGe2", "space_group": "Fddd", "lattice_lengths_A": [5.016, 8.589, 8.74], "face": "(010)", "cells_in_the_ending": 1, "outer_planes_before_relaxing": "Ge, Ti at 0.7 Å, Ge at 1.4 Å, Ge at 2.1 Å", "on_the_relaxed_bare_face": "each element's outermost atom lies at a depth of 0.0 Å for Ge and 0.7 Å for Ti", "note": "The lattice lengths are the unstrained crystal's, and the bare levels the strained film's.", "bare_work_function_eV": 4.66}, "fit": "3 cells of TiGe₂(010) on 4 of Sb(0001), with [301] along [1-210], in 64.9 Å² and 86 atoms; the film is strained by −0.3% and −0.9% in the plane and +0.6% along its normal", "values": {"work_of_separation_J_per_m2": 0.88, "shortest_distance_across_A": 2.78, "contact_potential_eV": 0.4}, "standard_errors": {}, "definitions": {"work_of_separation_J_per_m2": "The energy to part the interface into two relaxed slabs, with the film still strained.", "shortest_distance_across_A": "The shortest distance between an atom of the substrate and one of the film.", "contact_potential_eV": "The film's work function less the substrate's, on the bare faces that join."}, "search": ["the learned potential PET-MAD, with D3's dispersion, relaxed 32 placings, and has a work of separation of 1.00 J/m² for this one", "Sb ends, before relaxing and in one cell of its face, in Sb, Sb at 1.5 Å", "TiGe₂ ends, before relaxing and in one cell of its face, in Ge, Ti at 0.7 Å, Ge at 1.4 Å, Ge at 2.1 Å"], "other_endings": [], "bonding": "shortest distance across 2.78 Å (Ge–Sb, the film's atom first); contacts within 1.17 times their covalent radii and 0.7 Å of both atoms' shortest: Ge–Sb 10.8 per nm² at 2.78–3.00 Å, Ti–Sb 10.8 per nm² at 2.80–3.28 Å", "structure": {"cell_A": [[8.659, 0.0, 0.0], [-4.33, 7.499, 0.0], [0.0, 0.0, 40.32]], "symbols": "Sb Sb Sb Sb Sb Sb Sb Sb Sb Sb Sb Sb Sb Sb Sb Sb Sb Sb Sb Sb Sb Sb Sb Sb Sb Sb Sb Sb Sb Sb Sb Sb Ge Ti Ge Ge Ti Ge Ge Ti Ge Ge Ti Ge Ge Ti Ge Ge Ti Ge Ge Ti Ge Ge Ti Ge Ge Ti Ge Ge Ti Ge Ge Ti Ge Ge Ti Ge Ge Ti Ge Ge Ti Ge Ge Ti Ge Ge Ti Ge Ge Ti Ge Ge Ti Ge", "substrate_atoms": 32, "positions_from_the_learned_potential_A": [[0.0, 0.01, 6.86], [2.17, 1.25, 8.36], [0.0, 2.5, 10.68], [2.16, 3.75, 12.17], [2.16, 1.25, 14.44], [0.02, 2.51, 15.93], [-0.11, 0.25, 18.02], [2.22, 1.16, 19.54], [-2.16, 3.75, 6.86], [0.0, 5.0, 8.36], [-2.16, 6.25, 10.68], [-0.0, 7.5, 12.17], [0.0, 5.0, 14.44], [-2.18, 6.25, 15.96], [5.61, 4.32, 19.34], [0.15, 4.75, 19.73], [4.33, 0.01, 6.86], [6.5, 1.25, 8.36], [4.33, 2.5, 10.68], [6.49, 3.75, 12.17], [6.49, 1.25, 14.44], [4.28, 2.5, 15.96], [-0.02, 7.25, 18.11], [6.24, 1.5, 19.43], [2.17, 3.75, 6.86], [4.33, 5.0, 8.36], [2.17, 6.25, 10.68], [4.33, 7.5, 12.17], [4.33, 5.0, 14.44], [2.17, 6.23, 15.94], [2.7, 3.75, 18.36], [3.8, 6.58, 20.68], [1.58, 0.36, 33.46], [3.75, 4.12, 32.73], [3.74, 1.62, 32.23], [1.58, 2.88, 31.61], [1.58, 0.38, 30.67], [3.74, 4.13, 30.0], [3.74, 1.63, 29.34], [1.58, 2.88, 28.62], [1.58, 0.38, 27.89], [3.74, 4.13, 27.15], [3.74, 1.63, 26.42], [1.58, 2.88, 25.75], [1.59, 0.39, 25.02], [3.74, 4.13, 24.34], [3.73, 6.63, 23.67], [1.59, 2.91, 23.02], [1.52, 0.39, 22.21], [3.56, 3.74, 21.41], [5.91, 2.86, 33.46], [-0.58, 6.62, 32.73], [-0.59, 4.12, 32.23], [-2.75, 5.38, 31.61], [5.91, 2.88, 30.67], [-0.59, 6.63, 30.0], [-0.59, 4.13, 29.34], [-2.75, 5.38, 28.62], [5.91, 2.88, 27.89], [-0.59, 6.63, 27.15], [-0.59, 4.13, 26.42], [-2.76, 5.38, 25.71], [5.91, 2.88, 24.99], [-0.59, 6.63, 24.38], [3.78, 1.61, 23.48], [-2.83, 5.35, 22.81], [5.89, 2.87, 22.1], [-0.62, 6.64, 21.67], [1.58, 5.36, 33.46], [-0.58, 1.62, 32.73], [3.74, 6.62, 32.23], [5.91, 0.38, 31.61], [1.58, 5.38, 30.67], [-0.59, 1.63, 30.0], [3.74, 6.63, 29.34], [5.91, 0.38, 28.62], [1.58, 5.38, 27.89], [-0.59, 1.63, 27.15], [3.74, 6.63, 26.46], [5.91, 0.38, 25.71], [1.57, 5.38, 25.01], [-0.58, 1.64, 24.34], [-0.64, 4.16, 23.48], [5.94, 0.39, 22.8], [1.63, 5.39, 22.18], [-0.41, 1.98, 21.54]], "relaxed_positions_A": [[0.0, 0.01, 6.86], [2.17, 1.25, 8.36], [0.0, 2.5, 10.68], [2.16, 3.75, 12.17], [2.16, 1.25, 14.44], [0.01, 2.52, 15.92], [-0.47, 0.48, 18.18], [2.04, 1.11, 19.51], [-2.16, 3.75, 6.86], [0.0, 5.0, 8.36], [-2.16, 6.25, 10.68], [0.0, 7.5, 12.17], [0.0, 5.0, 14.44], [-2.16, 6.26, 15.99], [6.08, 5.16, 20.34], [0.43, 4.84, 19.76], [4.33, 0.01, 6.86], [6.5, 1.25, 8.36], [4.33, 2.5, 10.68], [6.49, 3.75, 12.17], [6.49, 1.25, 14.44], [4.29, 2.51, 15.99], [0.06, 7.35, 18.25], [6.0, 2.07, 19.33], [2.17, 3.75, 6.86], [4.33, 5.0, 8.36], [2.17, 6.25, 10.68], [4.33, 7.5, 12.17], [4.33, 5.0, 14.44], [2.14, 6.25, 15.97], [2.9, 3.68, 18.63], [3.58, 6.63, 20.74], [1.62, 0.32, 33.59], [3.79, 4.08, 32.86], [3.78, 1.58, 32.37], [1.62, 2.84, 31.74], [1.62, 0.34, 30.8], [3.79, 4.09, 30.13], [3.79, 1.59, 29.47], [1.62, 2.84, 28.75], [1.62, 0.34, 28.02], [3.79, 4.09, 27.28], [3.79, 1.59, 26.49], [1.63, 2.84, 25.85], [1.64, 0.36, 25.11], [3.8, 4.09, 24.42], [3.79, 6.58, 23.71], [1.67, 2.85, 22.95], [1.52, 0.33, 22.22], [3.65, 3.79, 21.38], [5.95, 2.82, 33.59], [-0.54, 6.58, 32.86], [-0.55, 4.08, 32.37], [-2.71, 5.34, 31.74], [5.95, 2.84, 30.8], [-0.54, 6.59, 30.13], [-0.54, 4.09, 29.47], [-2.71, 5.34, 28.75], [5.95, 2.84, 28.02], [-0.54, 6.59, 27.28], [-0.53, 4.09, 26.49], [-2.71, 5.34, 25.89], [5.95, 2.84, 25.12], [-0.56, 6.56, 24.48], [3.81, 1.58, 23.58], [-2.68, 5.34, 23.11], [5.92, 2.9, 22.25], [-0.43, 6.93, 21.74], [1.62, 5.32, 33.59], [-0.54, 1.58, 32.86], [3.78, 6.58, 32.37], [5.95, 0.34, 31.74], [1.62, 5.34, 30.8], [-0.54, 1.59, 30.13], [3.79, 6.59, 29.47], [5.95, 0.34, 28.75], [1.62, 5.34, 28.02], [-0.54, 1.59, 27.28], [3.79, 6.6, 26.51], [5.94, 0.33, 25.84], [1.63, 5.34, 25.13], [-0.55, 1.58, 24.47], [-0.52, 4.08, 23.61], [6.04, 0.41, 22.89], [1.64, 5.38, 22.33], [-0.45, 1.96, 21.61]], "largest_force_eV_per_A": 0.023}, "notes_on_the_results": {"warnings": ["Sb has few states at its Fermi level, which its faces, strain or doping can therefore move, and it's calculated without spin–orbit coupling.", "The joined cell has rearranged, moving an atom of Sb in Sb by 2.6 Å, and another search could end elsewhere."]}, "run_times": ["structure search with the learned potential PET-MAD and D3 (86 atoms): 136 s on 16 vCPUs (AMD EPYC).", "r²SCAN+rVV10 relaxation of a slab in our DFT code, 3 runs (32 to 86 atoms): 34 to 247 s each on 16 vCPUs (Intel Xeon).", "r²SCAN+rVV10 single point of a slab in our DFT code (86 atoms): 252 s on 60 vCPUs (AMD EPYC).", "r²SCAN+rVV10 single point of a slab in our DFT code, 2 runs (32 to 54 atoms): 90 to 179 s each on 16 vCPUs (Intel Xeon)."]}